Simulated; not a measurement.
{"formula": "C10H13BrO2", "space_group": "P2_1", "property": "refractive index and optical absorption", "method": {"name": "r²SCAN+rVV10 by independent particles, moved to HSE06's gap, without excitons, local fields, phonons or spin–orbit coupling", "program": "dft", "known_error": "In our tests on three crystals of molecules or rare-gas atoms the refractive index was 6 to 9% too high, partly because their relaxed cells are denser than the measured ones."}, "notes": ["Local fields, which are strong in a molecule or a molecular ion, would lower the index most along its bonds, and can halve the birefringence, though they hardly changed a carbonate's.", "The onsets rest on HSE06's gap, which is too narrow in such crystals, and leave out excitons, which lower a real edge and so take back much of that error, or reverse it. In our two tests, that gap lay 0.3 and 0.4 eV above the measured edge of absorption.", "Coordinates of k are in the reciprocal axes of the conventional cell.", "The remaining notes are on the crystal's structure and ground state.", "In a crystal of molecules, the gap in r²SCAN+rVV10 was typically 35 to 45% narrower than by G₀W₀ in our tests."], "structure": {"cell": {"a": 6.093, "b": 7.864, "c": 9.771, "beta": 92.62}, "sites": [["C", "2a", -0.002, 0, 0.2853], ["C", "2a", 0.0226, 0.3175, 0.3366], ["C", "2a", 0.0741, 0.0523, 0.0597], ["C", "2a", 0.1201, 0.5031, 0.8567], ["C", "2a", 0.1394, 0.1647, 0.28], ["C", "2a", 0.1308, 0.8347, 0.2948], ["C", "2a", 0.2401, 0.91, 0.0616], ["C", "2a", 0.2615, 0.8073, 0.1719], ["C", "2a", 0.3745, 0.1527, 0.3397], ["C", "2a", 0.3913, 0.8922, 0.9521], ["H", "2a", 0.0147, 0.3084, 0.4475], ["H", "2a", 0.0336, 0.0942, 0.9553], ["H", "2a", 0.0182, 0.7268, 0.3067], ["H", "2a", 0.1136, 0.5075, 0.6305], ["H", "2a", 0.1123, 0.4331, 0.3121], ["H", "2a", 0.1437, 0.828, 0.708], ["H", "2a", 0.1925, 0.3805, 0.8857], ["H", "2a", 0.2467, 0.6012, 0.8652], ["H", "2a", 0.2414, 0.8302, 0.3863], ["H", "2a", 0.3811, 0.7044, 0.1737], ["H", "2a", 0.4595, 0.2727, 0.3248], ["H", "2a", 0.4652, 0.0481, 0.2966], ["H", "2a", 0.508, 0.7846, 0.9622], ["O", "2a", 0.1649, 0.1964, 0.1338], ["O", "2a", 0.3984, -0.0106, 0.8544], ["Br", "2a", 0.3894, 0.1127, 0.539]], "relaxed_in": "r²SCAN+rVV10", "starting_structure": "a measured one from the Crystallography Open Database"}, "values": {"refractive_index_at_long_wavelengths": 1.7, "electronic_permittivity": 2.89, "refractive_index_at_589_nm": 1.73, "refractive_index_at_589_nm_by_polarisation": {"nearly perpendicular to the bc plane": 1.62, "along b": 1.68, "at 7° from c": 1.87}, "birefringence_at_long_wavelengths": 0.217, "birefringence_at_589_nm": 0.247, "abbe_number": 33, "onset_of_direct_absorption_at_1_per_μm_eV": 4.42, "onset_above_band_gap_eV": 0.03, "onset_of_direct_absorption_at_10_per_μm_eV": 4.52, "direct_absorption_at_589_nm_per_μm": 0, "efficiency_of_an_ideal_solar_cell_0.5_μm_thick_by_direct_absorption_percent": 0.0}, "ground_state": {"method": "r²SCAN+rVV10", "program": "dft", "energy_above_hull_meV_per_atom": 193, "magnetic_order": "none"}, "notes_on_the_results": {"notes": ["Every transition is moved up by 1.21 eV, which makes the least direct gap 4.42 eV, as in HSE06. The band gap in HSE06 is 4.39 eV, and without phonons nothing is absorbed between the two.", "The transition across r²SCAN+rVV10's least direct gap, at a point near k = (0.38, 0, 0.23), is weak: its Kane energy 2|p|²/m is 0.07 eV, as a mean over polarisations. No transition at that point up to 3.0 eV higher has a mean Kane energy of 1 eV. But absorption is strong just above that gap, so the transition across the least direct gap doesn't describe the edge.", "The polarisations' onsets lie close together: their spread, from where one reaches 1 per μm to where all do, is 0.02 eV.", "Up to 11 eV, the mean ε₂, smoothed by 0.1 eV, has 5 peaks, of which the lowest in energy and the most prominent are 0.60 at 4.6 eV, 2.3 at 5.3 eV, 0.76 at 6.6 eV and 3.5 at 9.7 eV.", "The remaining notes are on the crystal's structure and ground state.", "Its volume ends 8% smaller than in the measured structure from which it began. The calculation leaves out thermal and zero-point expansion."]}, "run_times": {"this_property": ["HSE06 single point with band energies (52 atoms, 12 k-points, bands at 7 k-points): 43 s on 16 vCPUs (Intel Xeon).", "r²SCAN+rVV10 single point with independent-particle optics (52 atoms, 40 k-points, 191 bands, k·p interpolation between the k-points): 71 s on 16 vCPUs (Intel Xeon).", "r²SCAN+rVV10 single point with independent-particle optics (52 atoms, 40 k-points, 1 k-point for the optics, 71 empty bands): 38 s on 16 vCPUs (Intel Xeon).", "Together these used 41 vCPU-minutes."]}}